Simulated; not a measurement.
{"formula": "CaCu2Zn3", "space_group": "P6/mmm", "property": "optical response and colour of a metal", "method": {"name": "r²SCAN", "program": "dft", "known_error": "In our tests on 21 metals, its reflectance near 633 nm missed the measured one by 4 percentage points in the median, but by 19 to 28 in copper, TiN and AuAl₂, and in an earlier test by 38 in VN."}, "notes": ["The spectrum is that of independent particles, without local fields or spin–orbit coupling. The free electrons' damping isn't calculated, but taken as 0.1 eV. The transitions between bands are smeared by 0.1 eV, and their lifetimes, which would smooth peaks and dips, are left out.", "A reflectance is a flat surface's at normal incidence, and the colour is that of its mirror reflection in daylight. They and ε are means over polarisations. The film is free-standing and has that mean ε, and the sunlight is AM1.5G. The sphere is far smaller than the wavelength, and a value for a range is a mean over photon energy. The dip is the lowest clear local minimum from 390 to 750 nm, and its place is only rough.", "r²SCAN puts the filled d bands of Cu too high, so any transitions from them begin too low, in a true metal by some tenths of an eV.", "The lowest plasmon is taken as the first energy at which ε₁ rises through zero with an ε₂ under 2, or under 5 if that zero is sharp. The strongest peak of energy loss can lie far higher. Over 8 eV ε₁ often grazes zero, so the plasmon can be many eV wide, and another zero could have counted. Its energy hasn't been tested against measurement."], "values": {"unscreened_plasma_energy_of_free_electrons_eV": 6.76, "least_unscreened_plasma_energy_over_polarisations_eV": 6.02, "polarisation_of_plasmon_and_onset": "along c", "lowest_plasmon_eV": 11.94, "interband_onset_eV": null, "reflectance_percent": {"450 nm": 47, "550 nm": 76, "633 nm": 80, "650 nm": 80}, "permittivity_at_633_nm": {"ε1": -15, "ε2": 7.8}, "dip_in_reflectance": {"wavelength_nm": 420, "reflectance_percent": 35}, "interband_ε2": {"0.5 eV": 103, "0.75 eV": 49, "1 eV": 24, "1.25 eV": 16, "1.5 eV": 9.8, "2 eV": 6.9, "3 eV": 6.4, "5 eV": 5.7}, "plasmonic_quality_−ε1/ε2_at_633_nm": 1.9, "colour_CIELAB": {"L*": 89, "a*": -5, "b*": 22, "C*": 23}, "sunlight_absorbed_by_an_opaque_piece_percent": 22, "daylight_through_a_10_nm_film_percent": 46, "width_of_hyperbolic_range_eV": 0.0, "absorption_of_a_small_sphere_in_water_um2_per_um3": {"400 to 700 nm": 32, "700 to 1350 nm": 2.1}, "mean_interband_ε2_from_800_to_2500_nm": 35}, "structure": {"cell": {"a": 5.211, "c": 4.099}, "sites": [["Ca", "1a", 0, 0, 0], ["Cu", "2c", "1/3", "2/3", 0], ["Zn", "3g", 0.5, 0, 0.5]], "relaxed_in": "r²SCAN", "starting_structure": "a calculated one from the Alexandria database"}, "ground_state": {"method": "r²SCAN", "program": "dft", "energy_above_hull_meV_per_atom": 0, "magnetic_order": "none"}, "notes_on_the_results": {"notes": ["The free electrons' plasma energy is 6.76 eV (6.0 across c and 8.0 along c). The plasmon is given for light polarised along c, where the crystal conducts best. With the transitions between bands, the lowest plasmon lies at 11.94 eV, where that polarisation's ε₁ rises through zero and ε₂, with the free electrons' part, is 0.73.", "Up to 8 eV, the mean ε₂ of the transitions between bands has a local peak of 8.7 at 3.4 eV. For light polarised along c, the ε₂ of the transitions between bands is already over 1 at 0.3 eV, the lowest energy that is looked at, so no onset is given. A clear window, in which it stays under 1 just above the plasmon, is looked for only where the plasmon lies under 5 eV.", "Between 0.5 and 5 eV, a small sphere of it in water absorbs with its most prominent peak at 2.70 eV, where its cross-section for each volume is 70 μm² per μm³ and ε is −3.1 + 3.8i for the polarisation that absorbs most. By 5 eV that cross-section has risen further, to 85. The sphere's plasmon needs ε₁ near −3.5 and a small ε₂.", "From 2.93 eV to 3.38 eV, ε₁ is negative for one polarisation and positive for another. But to count as hyperbolic it has to be larger in size than ε₂ in both, and no such range is 0.05 eV wide. Within that stretch it comes nearest at 3.16 eV, where ε is 0.80 + 7.5i across c and −2.4 + 9.4i along c."]}, "run_times": {"this_property": ["r²SCAN single point with independent-particle optics (6 atoms, 891 k-points, 78 bands, k·p interpolation between the k-points): 44 s on 4 vCPUs (AMD EPYC)."]}}